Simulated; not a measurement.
{"formula": "SrIn2S4", "space_group": "Fddd", "property": "point defect", "of": {"defect": "Sr on In's site", "site": ["In", "32h", 0.0911, 0, 0.9464]}, "method": {"name": "r²SCAN+rVV10 supercell at one k-point, searched from several starting structures in PBEsol, corrected for its size, and set against HSE06's band edges", "program": "VASP 6.6.1, with our DFT code for the band edges and the permittivity, and pydefect 0.10.1 for the correction", "known_error": "This sort of defect wasn't checked systematically, but donors' levels deeper than 0.1 eV were 0.4 eV from measured ones on average, and anion vacancies' 0.6 eV, and localised holes were up to 0.8 eV too deep; formation energies were 0.5 eV off for Schottky and Frenkel pairs, nearly all in halides, and a like calculation of neutral oxygen vacancies was 0.8 eV off."}, "notes": ["Charges from +3 to −1 were calculated, in a supercell of 56 atoms whose images lie 12.3 Å apart. There, at one mean-value k-point, away from Γ, VASP relaxed 16 defect structures with PBEsol, and then, with r²SCAN+rVV10, the best at each charge that the defect held. A relaxation stops, often at its first step in the second functional, once it is predicted to gain under 4 meV more in the first or 8 meV in the second, and that gain is counted. One that runs out of steps may have up to 50 meV left. The size correction (after Kumagai and Oba) uses a static permittivity of 8.1 to 10.9 by axis. Of two sites it is on the one that is lowest at a charge of −1, by 0.17 eV in PBEsol. Its other charges were started only there, and on another site its levels may differ.", "The remaining notes are on the crystal's structure and ground state.", "The gap in r²SCAN+rVV10 is typically 20 to 30% too narrow, by our tests."], "caution": "Some of these results are doubtful; see the notes after them.", "structure": {"origin_choice": 2, "cell": {"a": 13.066, "b": 20.901, "c": 21.098}, "sites": [["Sr", "8a", 0.125, 0.125, 0.125], ["Sr", "8b", 0.125, 0.125, 0.625], ["Sr", "16f", 0.125, 0.3717, 0.125], ["In", "32h", 0.0911, 0, 0.9464], ["In", "32h", 0.1242, 0.2507, 0.488], ["S", "32h", -0.0011, 0.0895, 0.9997], ["S", "32h", 0.006, 0.0016, 0.1565], ["S", "32h", 0.0014, 0.0888, 0.5], ["S", "32h", 0.0182, -0.0014, 0.6628]], "relaxed_in": "r²SCAN+rVV10", "starting_structure": "a measured one from the Crystallography Open Database"}, "values": {"host_band_gap_eV": 3.22, "stable_charges": [3, 2, 1, 0, -1], "further_charges_may_be_stable": true, "transition_levels": [{"charges": "+3/+2", "above_valence_band_eV": null, "below_conduction_band_eV": null}, {"charges": "+2/+1", "above_valence_band_eV": null, "below_conduction_band_eV": null}, {"charges": "+1/0", "above_valence_band_eV": null, "below_conduction_band_eV": null}, {"charges": "0/-1", "above_valence_band_eV": 1.02, "below_conduction_band_eV": 2.2, "kind": "hole localised at the defect"}], "formation_energy_with_fermi_level_at_valence_band_top_eV": {"+3": 0.59, "+2": null, "+1": null, "0": 2.03, "-1": 3.05}, "formation_energy_with_fermi_level_in_mid_gap_eV": 1.44, "growth_for_these_energies": {"favours_the_defect": "most", "chemical_potentials_from_elements_at_0_K_eV": {"Sr": -4.98, "In": -2.05}, "in_equilibrium_with": ["elemental S", "solid SrS from the Materials Project"]}, "opposite_growth": {"chemical_potentials_from_elements_at_0_K_eV": {"Sr": -4.18, "In": -0.38}, "in_equilibrium_with": ["solid In₂S₃ from the Materials Project", "solid InS from the Materials Project"], "adds_to_formation_energy_eV": 0.87}, "unpaired_electrons": {"+3": 0, "+2": 1, "+1": 0, "0": 1, "-1": 0}, "capture_of_a_carrier": {"charge_before": 0, "captures": "electron", "zero_phonon_line_eV": 2.19, "relaxation_energy_eV": 0.69, "mean_phonon_energy_meV": 31, "huang_rhys_factor": 21.9, "classical_barrier_to_nonradiative_capture_eV": 0.83, "emission_peak_if_radiative_eV": 1.51, "emission_width_at_300_K_eV": 0.47}}, "ground_state": {"method": "r²SCAN+rVV10", "program": "our DFT code", "energy_above_hull_meV_per_atom": 0, "magnetic_order": "none"}, "notes_on_the_results": {"notes": ["Aligned by the mean electrostatic potential, HSE06's valence-band top lies 0.39 eV below r²SCAN+rVV10's, and its conduction-band bottom 0.17 eV above r²SCAN+rVV10's, whose gap is 2.66 eV with the supercell's settings. Unless it is said below, a deep level stays put while those edges move, so its depth changes by that edge's shift.", "The level (+1/0) isn't settled, since if the localised hole comes out too deep, it comes out too near the valence band. The crossing (+1/−1) doesn't depend on that, and lies 0.88 eV above the valence-band top. At the level (0/−1) the hole is localised on a pair of S that were 2.99 Å apart. Its energy is taken from the orbital that it empties, in the distorted cell with that orbital filled, since r²SCAN would spread it out, and moves with the valence-band top from r²SCAN to HSE06. It isn't clear whether one of its orbitals shifts with a band edge from r²SCAN to HSE06, which leaves its level (+3/+2) and its level (+2/+1) unsettled.", "At a charge of −1, it has 5 S at 2.73 to 3.17 Å and 1 In at 3.30 Å, where In had 4 S at 2.42 to 2.51 Å and 1 In at 3.28 Å, and lies 0.4 Å off the site. At a charge of +1, it has 5 S at 2.84 to 3.11 Å and 1 In at 3.45 Å, where In had 4 S at 2.42 to 2.51 Å and 1 In at 3.28 Å, and lies 0.6 Å off the site, and one S atom has moved 0.9 Å away from the defect's site, and two S have formed a bond of 2.14 Å. At a charge of +2, with one unpaired electron and 69% of the atoms' spin on two S, it has 6 S at 2.84 to 3.34 Å, where In had 4 S at 2.42 to 2.51 Å, and lies 0.7 Å off the site, and 2 S atoms have moved 0.8 Å off their sites, and two S have formed a bond of 2.09 Å. At a charge of +3, it has 6 S at 2.87 to 3.30 Å, where In had 4 S at 2.42 to 2.51 Å, and lies 0.7 Å off the site, and 2 S atoms have moved 0.9 to 1.0 Å off their sites, and two S have formed a bond of 2.08 Å. At a charge of 0 the defect has the localised hole. It is shared by two S, which close from 2.99 to 2.63 Å and hold 41% and 22% of its orbital.", "At a charge of 0 the defect can capture an electron from the conduction-band bottom, which frees 2.19 eV. The atoms then move, by 4.8 amu^½ Å in mass-weighted distance, and give 0.69 eV to phonons, so the emission peaks at 1.51 eV. Of that relaxation, 0.14 eV is the correction for the cell's size, mostly for the ions' polarisation beyond it. The motion and its forces are only those within the cell. By the forces that set off that motion, the phonons' mean energy is 31 meV, and so the Huang–Rhys factor is 22. That makes the band 0.34 eV wide at half its height in the cold, and 0.47 eV at 300 K. The two states' parabolas cross 0.83 eV up, which is the classical barrier to capture without light. Any error in HSE06's gap passes into these energies. Stiff modes rule the phonons' mean energy, so the Huang–Rhys factor is a lower bound. In our tests in GaN, this method's emission peaks were 0.15 to 0.9 eV too low.", "These numbers aren't settled, and are only for information. With the Fermi level at the valence-band top, the formation energy came out at 0.82 eV at a charge of +2 and 1.30 eV at +1. Counted from the valence-band top, the runs put the level (+3/+2) at 0.23 eV, the level (+2/+1) at 0.48 eV and the level (+1/0) at 0.73 eV.", "With the Fermi level less than 0.16 eV below the conduction-band bottom its energy is below zero, so it would form until it had pushed the Fermi level back.", "This Sr has no valence electron left to give once the defect's charge is −1, so at +1 and +3 the further holes are on the host's atoms. Only the nearest neighbours are listed, so longer bonds may be left out. HSE06 often makes so wide a gap too narrow, by a few tenths of an eV or, in the widest, by over 2 eV, so levels may lie further from one edge or both than is given, and one just inside the true gap may be missed. The edges' error also passes into the formation energies of charged states, and of those with a shallow or localised carrier."]}, "run_times": {"this_property": ["Our DFT code, r²SCAN single point, 2 runs (56 atoms): 15 s (2×2×2 k-mesh) and 24 s (3×3×3 k-mesh) on 16 vCPUs (AMD EPYC).", "Our DFT code, r²SCAN single point with band energies, 2 runs (56 atoms, 2×2×2 k-mesh): 33 s (bands at 11 k-points) and 68 s (bands at 36 k-points) on 16 vCPUs (AMD EPYC).", "Our DFT code, HSE06 single point with band energies (56 atoms, 4 k-points, bands at 2 k-points): 4.2 min on 32 vCPUs (AMD EPYC).", "Our DFT code, r²SCAN single point with band energies (56 atoms, 3×3×3 k-mesh, bands at 4 k-points): 26 s on 16 vCPUs (AMD EPYC).", "Our DFT code, r²SCAN DFPT Γ-point phonons, permittivity and Born charges with their ground state (56 atoms, 16 k-points, further k-points of its own for the field's response): 10 min on 16 vCPUs (AMD EPYC).", "pydefect, finite-size charge corrections, 25 runs: 2 to 6 s each on 4 vCPUs, summing to 68 s.", "Its runs, timed or not, include those on the perfect crystal, and any on an element, but not those behind its hull of competing phases."]}}